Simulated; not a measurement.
{"formula": "Y2Ru5SnB2", "space_group": "P4/mbm", "property": "relaxed structure and formation energy", "method": {"name": "r²SCAN", "program": "dft", "known_error": "On alloys and other crystals with few anions or none in our tests, it missed measured formation enthalpies by 0.05 eV per atom and volumes by 1.5% on average. Its competing phases and elements may have used any of our builds. Put on one zero, their energies agreed within 0.13 meV per atom in nine of ten, but about one magnetic run in fifty ended in another state."}, "notes": ["A learned potential took the relaxation's first steps, and DFT finished it. No distortion of lower symmetry was looked for, except any that an order of spins or orbitals brings, so the crystal may be unstable against one.", "The values with spin–orbit coupling rest on a further run, with no atom moved. All the others leave it out.", "The hull is built from a list of measured and predicted phases of these elements, in the same method. Most of those were relaxed by a learned potential and then loosely by DFT, which in a few left the potential's cell as it was.", "In our tests the cohesive energies of 22 transition metals missed by 0.4 eV per atom on average, and a compound carries its elements' errors in proportion.", "The states at the Fermi level are averaged over about 0.1 eV.", "A label such as Ru1 counts that element's sites, in the structure's order.", "Our list of phases has no other structure of this formula, so none was compared.", "r²SCAN puts grey tin, the reference for Sn, about 0.1 eV per atom too far below white tin, the metal (against the real difference in Mehl et al., arXiv:2010.07168). So a metal's formation energy can be about 0.1 eV too high for each Sn atom, as our fit to measured intermetallics also finds, with a wide scatter. That changes its energy above the hull only where elemental Sn is a competing phase."], "structure": {"cell": {"a": 9.682, "c": 3.126}, "sites": [["Y", "4g", 0.1762, 0.6762, 0], ["Ru", "2c", 0, 0.5, 0.5], ["Ru", "8j", 0.07, 0.2239, 0.5], ["Sn", "2a", 0, 0, 0], ["B", "4g", 0.3795, 0.8795, 0]], "relaxed_in": "r²SCAN", "before_relaxation": {"source": "a calculated one from the Alexandria database", "space_group": "P4/mbm", "cell": {"a": 9.762, "c": 3.148}, "sites": [["Y", "4g", 0.1769, 0.6769, 0], ["Ru", "2c", 0, 0.5, 0.5], ["Ru", "8j", 0.0692, 0.2249, 0.5], ["Sn", "2a", 0, 0, 0], ["B", "4g", 0.3787, 0.8787, 0]]}}, "values": {"formation_energy_eV_per_atom": -0.492, "energy_above_hull_meV_per_atom": 4, "cohesive_energy_eV_per_atom": 6.03, "band_gap_eV": 0.0, "states_at_fermi_level_per_eV_per_atom": 0.76, "unenhanced_sommerfeld_coefficient_mJ_per_K2_per_mol_of_atoms": 1.78, "density_g_per_cm3": 9.33, "volume_Å3_per_atom": 14.65, "magnetic_order": "none", "formation_energy_with_spin_orbit_eV_per_atom": -0.491, "band_gap_with_spin_orbit_eV": 0.0, "states_at_fermi_level_with_spin_orbit_per_eV_per_atom": 0.76, "dimensions_of_bonding": 3, "is_polar": false, "nearest_neighbours_Å": {"Ru–B": 2.23, "Ru–Sn": 2.76, "Y–B": 2.78}, "neighbours": {"Y": "3 B (1 at 2.78 and 2 at 2.92 Å), 10 Ru (2 at 2.87, 4 at 2.95 and 4 at 3.01 Å) and 2 Y at 3.13 Å", "Ru1": "4 B at 2.27 Å, 6 Ru (4 at 2.76 and 2 at 3.13 Å) and 4 Y at 2.87 Å", "Ru2": "2 B at 2.23 Å (89° apart), 2 Sn at 2.76 Å, 6 Ru at 2.76 to 3.21 Å and 4 Y (2 at 2.95 and 2 at 3.01 Å)", "Sn": "8 Ru at 2.76 Å and 2 Sn at 3.13 Å", "B": "6 Ru (4 at 2.23 and 2 at 2.27 Å) and 3 Y (1 at 2.78 and 2 at 2.92 Å)"}, "shortest_distances_of_other_pairs_Å": {"Y–Sn": 3.57}, "lowest_mixture_of_other_formulas": [{"formula": "YRu2B2", "space_group": "Fddd", "share_of_atoms": 0.5, "formation_energy_eV_per_atom": -0.617, "structure_is_by_analogy": true}, {"formula": "YRuSn", "space_group": "P4/nmm", "share_of_atoms": 0.3, "formation_energy_eV_per_atom": -0.623, "structure_is_from": "Alexandria"}, {"formula": "Ru", "share_of_atoms": 0.2}], "energy_above_that_mixture_meV_per_atom": 4}, "notes_on_the_results": {"notes": ["The formation energy is relative to hcp Y (ferromagnetic in r²SCAN, unlike the real metal; the moments lower that metal by about 40 meV per Y atom), hcp Ru, grey Sn and α-rhombohedral B.", "The relaxed crystal is itself among the listed phases, one from Alexandria.", "No lower state came from starting with parallel or opposed spins."]}, "run_times": {"relaxation_and_ground_state": ["The learned potential PET-MAD, first guess at the structure, which DFT may not use (20 atoms): 14 s on 4 vCPUs (Intel Xeon).", "r²SCAN single point, 6 runs (20 atoms): from 24 s (108 k-points, light settings) to 66 s (108 k-points, spin-polarised, light settings) on 4 vCPUs (Intel Xeon), summing to 4.6 min.", "r²SCAN single point, 7 runs: from 13 s (20 atoms, 288 k-points) to 58 s (40 atoms, 54 k-points, spin-polarised, light settings) on 16 vCPUs (Intel Xeon), summing to 3.1 min.", "r²SCAN relaxation, 2 runs (20 atoms): 23 s (126 k-points, 6 steps) and 24 s (288 k-points, 4 steps) on 16 vCPUs (Intel Xeon).", "r²SCAN single point with band energies (20 atoms, 144 k-points, bands at 108 k-points): 31 s on 16 vCPUs (Intel Xeon).", "r²SCAN single point with density of states (20 atoms, 81 k-points, 648-point k-mesh for the density of states): 29 s on 16 vCPUs (Intel Xeon).", "r²SCAN+SOC single point with density of states (20 atoms, 81 k-points, 648-point k-mesh for the density of states): 48 s on 16 vCPUs (Intel Xeon).", "Together these used 1.8 vCPU-hours."]}}